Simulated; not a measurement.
{"material": "amorphous Zr₅₀La₃₄Ge₁₆ oxide", "family": "optical oxide films and glasses", "design": {"base": "Zr", "second": "La", "second_percent": 34, "third": "Ge", "third_percent": 16, "fourth": null, "fourth_percent": 0}, "nominal_atomic_percent": {"Ge": 5.65, "La": 12.01, "O": 64.66, "Zr": 17.67}, "method": "The learned potential PET-MAD-S 1.6 cooled 6 melts of about 100 atoms (starting temperature 3700 to 4300 K) at 81 to 94 K/ps, with its pressure corrected to DFT's, to 45% of their starting temperature, and then to 300 K in a few ps. r²SCAN+rVV10 then relaxed each glass's atoms and volume at 0 K. Springs kept the hot anions from pairing. So fast a quench leaves more disorder than a real glass has, and the composition may really crystallise or unmix. VASP then calculated the cells in r²SCAN+rVV10 at one k-point, without spin. A cell counts as relaxed if no force is over 0.15 eV/Å. A learned potential proposes how the ions follow a strain or a field, and directions in which it slides are pinned. That can leave one cell's modulus a fifth too high. The moduli are Voigt's averages, an upper bound. Neighbours are counted within 1.32 times the cation's usual distance to its three nearest anions, and their means are over the cations. The mean bond length averages each kind of bond's median. The formation energy is from the elements' crystals and molecules, whose runs had their own cutoff and k-meshes, with no correction. The electrons' responses are plain r²SCAN's. The spectrum is of independent electrons on a finer mesh, with the empty bands raised by HSE06's shift. Tauc's line is fitted where α is 30,000 to 200,000 per cm, and no gap is given where it ends well below the cells' lowest transitions. The index is at 633 nm, from ε∞ in a finite field, with that spectrum's dispersion.", "check_against_measurements": {"summary": "Against measurements on dense films and bulk glasses of oxides and oxynitrides, this method's mean error, and its root-mean-square error in a change, were: density 1% low and 5% (45 cases); Young's modulus 18% low and 21% (29 cases); index 1% high and 3% (34 cases); dielectric constant κ 3% low and 37% (76 cases); Tauc gap 13% low and 23% (31 cases, and 1 with no value). Over amorphous materials of all sorts, they were 1% high and 2% for 50 bond lengths, and 1% high and 13% for 53 coordination numbers. No formation energy or thermal conductivity was compared.", "properties": {"density": {"bar": "met", "least_change_taken_as_resolved": "12%"}, "Young's modulus": {"bar": "missed, with an error in a change of 21% (23% among films), against a bar of 11% and 64% for predicting no change", "least_change_taken_as_resolved": "26%"}, "refractive index": {"bar": "missed, with an error in a change of 4.1% among films, against a bar of 3.5% and 19% for predicting no change", "least_change_taken_as_resolved": "7%"}, "dielectric constant κ": {"bar": "missed, with an error in a change of 37% (45% among films), against a bar of 15% and 90% for predicting no change", "least_change_taken_as_resolved": "57%"}, "Tauc gap": {"bar": "missed, with an error in a change of 23%, against a bar of 9% and 39% for predicting no change", "least_change_taken_as_resolved": "26%"}, "mean bond length": {"bar": "missed, with an error in a change of 2.7% among films, against a bar of 2% and 22% for predicting no change", "least_change_taken_as_resolved": "4%"}, "mean coordination number": {"bar": "missed, with an error in a change of 13% (15% among films), against a bar of 10% and 69% for predicting no change", "least_change_taken_as_resolved": "17%"}}}, "known_limit": "In the comparison with measurements, five of nine films with much La or Zr had a calculated κ of 1.6 to 1.8 times the measured one, though two of LaLuO₃ had a third too little. So a rise in κ that comes from adding either may not be real.", "density_g_per_cm3": {"mean": 5.633, "standard_error": 0.048, "cells": 6}, "youngs_modulus_gpa": {"mean": 112.103, "standard_error": 5.501, "cells": 6}, "refractive_index": {"mean": 2.08, "standard_error": 0.01, "cells": 4}, "static_dielectric_constant": {"mean": 21.311, "standard_error": 0.526, "cells": 4}, "tauc_gap_ev": {"mean": 5.255, "standard_error": 0.05, "cells": 4}, "mean_coordination": {"mean": 6.401, "standard_error": 0.066, "cells": 6}, "mean_bond_length_angstrom": {"mean": 2.25, "standard_error": 0.003, "cells": 6}, "formation_energy_ev_per_atom": {"mean": -3.405, "standard_error": 0.014, "cells": 6}, "reuss_lower_bound_on_youngs_modulus_gpa": 101.958, "neighbours": {"Ge": {"O": {"number": 4.235, "median_distance_angstrom": 1.769}}, "La": {"O": {"number": 7.847, "median_distance_angstrom": 2.518}}, "O": {"Ge": {"number": 0.371, "median_distance_angstrom": 1.769}, "La": {"number": 1.456, "median_distance_angstrom": 2.518}, "Zr": {"number": 1.67, "median_distance_angstrom": 2.122}}, "Zr": {"O": {"number": 6.113, "median_distance_angstrom": 2.122}}}, "spectrum": {"note": "Near and below the gap it includes the defect states that so fast a quench leaves.", "photon_energy_ev": [4.3, 4.8, 5.3, 5.8, 6.3, 6.8, 7.3, 7.8, 8.3], "epsilon_2": [0.0, 0.001, 0.06, 0.471, 1.695, 3.399, 4.736, 5.187, 5.14]}, "notes_on_the_results": {"remarks": ["HSE06's highest filled and lowest empty levels at Γ, which may be a defect's, lie 5.21, 4.96, 5.19, 4.81 eV apart in the cells. It puts the six levels on each side of the gap 1.14 eV further apart, on average, than r²SCAN does.", "Tauc's line is fitted to the cells' mean r²SCAN spectrum of independent electrons, raised by that much, where α is 30,000 to 200,000 cm⁻¹. α first reaches 10,000 cm⁻¹ at 5.40 eV and 100,000 cm⁻¹ at 6.05 eV.", "The cells' own indices are 2.073, 2.110, 2.067, 2.072, and those cells' mean density is 5.688 g/cm³."]}, "run_times": ["melt and quench on the learned potential PET-MAD-S 1.6 (with VASP's single points, to correct its pressure), 6 runs (99 to 102 atoms): 5,874 to 9,564 s each on 4 vCPUs (AMD EPYC, Intel Xeon).", "r²SCAN+rVV10 relaxation in VASP, 6 runs (99 to 102 atoms): 612 to 2,070 s each on 16 vCPUs (AMD EPYC, Intel Xeon).", "r²SCAN response to a field in VASP, 4 runs (99 to 102 atoms): 3,544 to 5,866 s each on 16 vCPUs (AMD EPYC).", "r²SCAN+rVV10 force constants in VASP, 4 runs (99 to 102 atoms): 1,568 to 2,455 s each on 16 vCPUs (AMD EPYC, Intel Xeon).", "r²SCAN+rVV10 elastic constants in VASP, 6 runs (99 to 102 atoms): 2,289 to 7,631 s each on 16 vCPUs (AMD EPYC).", "HSE06 levels in VASP, 4 runs (99 to 102 atoms): 331 to 592 s each on 16 vCPUs (AMD EPYC, Intel Xeon).", "r²SCAN optical spectrum in VASP, 4 runs (99 to 102 atoms): 882 to 1,525 s each on 16 vCPUs (AMD EPYC, Intel Xeon)."]}